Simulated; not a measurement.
{"material": "Hf0.5Zr0.5O2 with La on 6.25% of the cation sites and compensating vacancies on 1.56% of the O sites, as a (001) film at +3% biaxial strain", "wanted": "its permittivity, stiffness and piezoelectric constants", "series": ["Hf0.5Zr0.5O2 with 2 X on cation sites and 1 anion vacancy, in a cell of 32 formula units, as a (001) film at +3% strain: the element X changes", "Hf0.5Zr0.5O2 with 2 La on cation sites and 1 anion vacancy, in a cell of 32 formula units, as a (001) film: the strain changes", "Fluorite oxides with 2 La on cation sites and 1 anion vacancy, in a cell of 32 formula units, as a (001) film at +3% strain: the host changes"], "method": "Plane-wave PAW DFT in our DFT code, at 0 K, in a neutral periodic cell of 32 formula units, Hf15Zr15La2O63, with a smooth cutoff centred at 570 eV (510 in HSE06). Structures were searched with the learned potential PET-MAD, and relaxed on the forces of r²SCAN+rVV10. The cations are in one fixed quasi-random arrangement. Vacancies and guest anions are on the lowest sites that a search of each stress-free phase found. The search for the tetragonal phase leans against forms in which Hf and Zr lose their eighth bond, so such a form can lie lower. The film is a bulk cell with no surfaces, whose plane is held at this strain from the same composition's stress-free polar phase (positive is tensile). It can stretch and shear out of that plane. The other phases are clamped to that plane, each in the lowest of the orientations that fit it best. One that wasn't found may last in an orientation that fits less well. Values in r²SCAN, PBEsol and LDA are each relaxed again in that functional, on its own lattice. Gaps are between the last filled and the first empty level on four k-points that include Γ, after a search for lower electronic states, and HSE06's are on the r²SCAN+rVV10 structures. Optical permittivities and Born charges are by perturbation theory, on k-points that our DFT code refines. The ions' harmonic response, the stiffness and the Berry phases are by finite differences on the k-point (¼, ¼, ¼).", "definitions": "Permittivities are relative and at fixed strain, stiffnesses are at fixed field, and piezoelectric constants are the proper ones. All are those of one domain, with no part from moving walls, hopping defects or a change of phase. Axes 1, 2 and 3 are x, y and z, which lie along or near each cell's a, b and c. In the polar phase a is the long axis, and c points along the polarisation as counted from the fluorite structure. The tetragonal phase has a cell like the fluorite's, and its fourfold axis is that of its largest shift, which is usually a. d33f is along the normal of the film, with the plane across it clamped. A mean is a third of the trace. Stiffnesses are the slopes of the stress in the strained state, and C13 is that of σ3. The effective polar frequency is that at which one vibration with all the Born charges' strength would give the ions' part of the permittivity. The shifts are means along axis 3, for a field or a strain along it, and linearity is tested only there. Coordinations are Hoppe's effective ones.", "known_errors": ["Mean errors of r²SCAN+rVV10 against measurements at room temperature, with marks that were set beforehand: monoclinic and polar fluorites' static permittivity, 17% on 4 values (mark 25%); bulk yttria-stabilised zirconia's static permittivity, 21% on 4 values (mark 20%) and 44% on 1 change with doping, which misses; doped tetragonal and cubic films' static permittivity, 41% on 6 values (mark 25%), which misses; yttria-stabilised zirconia's optical permittivity, 9% on 1 value (mark 10%).", "For HfO2 and its alloys alone, the sizes were off by these amounts: static permittivity −31 to +145% (8 values).", "For ZrO2 and its alloys alone, the sizes were off by these amounts: static permittivity −11 to +27% (6 values); optical permittivity +9% (1 value).", "Laboratories differ by up to about half on these permittivities. Stiffnesses, piezoelectric constants, strained films and uncompensated vacancies weren't checked against measurements.", "Against denser k-meshes, in one or two doped cells, the semilocal permittivities, stiffnesses and e33 moved by 0.2% at most, and the shears' e by under 2%, but the one k-point splits tetragonal HfO2's two equal principal values by up to 6%.", "In 16 polar cells VASP, along our DFT code's patterns of shifts, differed on average by 2.9% in the ions' part of ε33, 3.7% in e33 and 0.6% in C33.", "In 3 doped hafnias, the standard deviation between two or three quasi-random arrangements was 0 to 2% in the monoclinic phase's mean static permittivity, 1 to 5% in the polar one's, 18 to 39% in the tetragonal one's and 7 to 43% in e33.", "In 5 doped zirconias, the standard deviation between two or three quasi-random arrangements was 0 to 1% in the monoclinic phase's mean static permittivity, 1 to 10% in the polar one's, 2 to 7% in the tetragonal one's and 3 to 32% in e33."], "doubts": ["Some of these results are doubtful; see the notes after them."], "phases": {"polar orthorhombic (Pca2₁)": {"mean_static_permittivity": {"r²SCAN+rVV10": 28.4, "PBEsol": 30.2, "LDA": 27.3}, "static_permittivity_normal_to_the_film": {"r²SCAN+rVV10": 30.1, "PBEsol": 31.5, "LDA": 27.8}, "static_permittivity_11_22_33": {"r²SCAN+rVV10": [22.2, 32.9, 30.1], "PBEsol": [23.6, 35.4, 31.5], "LDA": [22.9, 31.1, 27.8]}, "mean_optical_permittivity": {"r²SCAN+rVV10": 4.82, "PBEsol": 5.25, "LDA": 5.27}, "e33_C_per_m2": {"r²SCAN+rVV10": -2.67, "PBEsol": -2.62, "LDA": -2.44}, "e31_C_per_m2": {"r²SCAN+rVV10": -4.51, "PBEsol": -4.47, "LDA": -3.12}, "e32_C_per_m2": {"r²SCAN+rVV10": -2.66, "PBEsol": -2.65, "LDA": -2.16}, "e15_C_per_m2": {"r²SCAN+rVV10": -0.87, "PBEsol": -0.89, "LDA": -0.67}, "e24_C_per_m2": {"r²SCAN+rVV10": 0.14, "PBEsol": 0.18, "LDA": 0.37}, "d33f_pm_per_V": {"r²SCAN+rVV10": -9.27, "PBEsol": -9.63, "LDA": -7.97}, "C11_C22_C33_GPa": {"r²SCAN+rVV10": [85, 303, 306], "PBEsol": [86, 291, 295], "LDA": [207, 328, 312]}, "C23_C13_C12_GPa": {"r²SCAN+rVV10": [85, 23, 0], "PBEsol": [84, 26, 2], "LDA": [101, 68, 54]}, "C44_C55_C66_GPa": {"r²SCAN+rVV10": [75, 37, 74], "PBEsol": [70, 31, 70], "LDA": [78, 56, 86]}, "gap_eV": {"r²SCAN+rVV10": 3.85, "PBEsol": 3.43, "LDA": 3.36, "HSE06": 4.92}, "lattice_constants_A": {"r²SCAN+rVV10": [5.44, 5.218, 5.028], "PBEsol": [5.429, 5.212, 5.018], "LDA": [5.382, 5.173, 4.963]}, "no_value": {"r²SCAN": "It relaxed to a structure nearer to the monoclinic phase. It ended 0.14 Å rms from the pure monoclinic phase, with 0 atoms over 0.7 Å from its sites, and 16% of the way to the tetragonal phase."}, "what_explains_them_in_r²SCAN+rVV10": {"angles_deg": [89.7, 90.2, 90.0], "volume_per_cation_site_A3": 35.68, "density_g_per_cm3": 7.755, "by_element": {"La": {"coordination": 6.5, "bond_A": 2.419, "bader_charge_e": 2.15, "mean_born_charge_e": 4.25, "shift_against_O_pm_per_MV_per_cm": 1.11, "shift_against_O_pm_per_percent_of_strain": -2.45}, "Hf": {"coordination": 6.3, "bond_A": 2.14, "bader_charge_e": 2.73, "mean_born_charge_e": 5.23, "shift_against_O_pm_per_MV_per_cm": 1.12, "shift_against_O_pm_per_percent_of_strain": -1.83}, "Zr": {"coordination": 6.2, "bond_A": 2.146, "bader_charge_e": 2.68, "mean_born_charge_e": 5.28, "shift_against_O_pm_per_MV_per_cm": 1.16, "shift_against_O_pm_per_percent_of_strain": -1.67}, "O": {"coordination": 3.1, "bond_A": 2.15, "bader_charge_e": -1.36, "mean_born_charge_e": -2.64}}, "mean_stress_in_the_plane_GPa": 10.0, "anions'_mean_polar_shift_A": 0.228, "vacancies'_and_guest_anions'_sites": [{"what": "anion vacancy", "bonded_sites": ["Hf", "La", "Zr"], "nearest_dopant_A": 2.1}], "effective_polar_frequency_per_cm": 261, "ions'_part_of_the_permittivity_33": {"linear": 25.3, "between fields of ±1 MV/cm": 25.4}, "with_the_ions_clamped": {"e33_C_per_m2": 0.52, "C33_GPa": 393}, "ions'_part_of_e33_C_per_m2": {"linear": -3.18, "between strains of ±0.5%": -3.19}}}, "tetragonal (P4₂/nmc)": {"not_found": "It distorted past our own limits for counting it as that phase. It ended 0.50 Å rms from the pure tetragonal phase, with 1 atom over 0.7 Å from its sites, and 17% of the way to the antipolar phase."}, "monoclinic (P2₁/c)": {"orientation": "It has its long axis (when stress-free) in the film's plane and its twofold axis in the film's plane.", "mean_static_permittivity": {"r²SCAN+rVV10": 20.0, "r²SCAN": 20.5, "PBEsol": 20.7, "LDA": 19.6}, "static_permittivity_normal_to_the_film": {"r²SCAN+rVV10": 22.2, "r²SCAN": 22.5, "PBEsol": 22.9, "LDA": 21.9}, "static_permittivity's_principal_values": {"r²SCAN+rVV10": [17.1, 20.6, 22.3], "r²SCAN": [17.6, 21.3, 22.6], "PBEsol": [17.8, 21.5, 23.0], "LDA": [16.8, 20.1, 21.9]}, "mean_optical_permittivity": {"r²SCAN+rVV10": 4.68, "r²SCAN": 4.65, "PBEsol": 5.07, "LDA": 5.09}, "gap_eV": {"r²SCAN+rVV10": 3.97, "r²SCAN": 4.04, "PBEsol": 3.51, "LDA": 3.45, "HSE06": 5.02}, "lattice_constants_A": {"r²SCAN+rVV10": [5.44, 5.218, 5.122], "r²SCAN": [5.457, 5.23, 5.137], "PBEsol": [5.429, 5.212, 5.121], "LDA": [5.382, 5.173, 5.077]}, "what_explains_them_in_r²SCAN+rVV10": {"angles_deg": [90.0, 99.1, 90.0], "volume_per_cation_site_A3": 35.89, "density_g_per_cm3": 7.709, "by_element": {"La": {"coordination": 6.1, "bond_A": 2.362, "bader_charge_e": 2.14, "mean_born_charge_e": 4.31, "shift_against_O_pm_per_MV_per_cm": 1.11}, "Hf": {"coordination": 6.5, "bond_A": 2.131, "bader_charge_e": 2.72, "mean_born_charge_e": 5.15, "shift_against_O_pm_per_MV_per_cm": 0.68}, "Zr": {"coordination": 6.5, "bond_A": 2.143, "bader_charge_e": 2.68, "mean_born_charge_e": 5.22, "shift_against_O_pm_per_MV_per_cm": 0.7}, "O": {"coordination": 3.3, "bond_A": 2.145, "bader_charge_e": -1.35, "mean_born_charge_e": -2.61}}, "mean_stress_in_the_plane_GPa": 3.3, "vacancies'_and_guest_anions'_sites": [{"what": "anion vacancy", "bonded_sites": ["Hf", "La", "Zr"], "nearest_dopant_A": 2.1}], "effective_polar_frequency_per_cm": 321, "ions'_part_of_the_permittivity_33": {"linear": 17.5, "between fields of ±1 MV/cm": 17.5}}}}, "changes": {"from": "Hf0.5Zr0.5O2 with La on 6.25% of the cation sites and compensating vacancies on 1.56% of the O sites, as a (001) film at 0% biaxial strain", "the polar phase's static permittivity normal to the film": {"r²SCAN+rVV10": 4.5, "PBEsol": 5.0, "LDA": 2.8, "methods_agree_on_the_sign": "yes"}, "the polar phase's e33, in C/m²": {"r²SCAN+rVV10": -1.14, "PBEsol": -1.16, "LDA": -0.78, "methods_agree_on_the_sign": "yes"}, "the polar phase's d33 with its plane clamped, in pm/V": {"r²SCAN+rVV10": -4.92, "PBEsol": -5.37, "LDA": -3.27, "methods_agree_on_the_sign": "yes"}}, "r²SCAN+rVV10_structure_of_the_polar_phase": {"cell_A": [[10.879, 0.0, 0.0], [0.0, 10.436, 0.0], [-0.036, 0.061, 10.055]], "fractional_positions": {"La": "0.9950 0.9984 0.9992; 0.7556 0.5026 0.7528", "Hf": "0.9856 0.9920 0.4987; 0.0238 0.7505 0.2457; 0.9817 0.4948 0.4961; 0.0118 0.2593 0.7484; 0.7329 0.7596 0.4958; 0.7325 0.2565 0.4989; 0.5000 0.7631 0.7428; 0.5140 0.7537 0.2484; 0.4859 0.4903 0.0053; 0.4863 0.4886 0.5053; 0.5127 0.2502 0.7496; 0.2670 0.9940 0.2478; 0.2410 0.7523 0.9981; 0.2357 0.7564 0.4972; 0.2340 0.2611 0.0039", "Zr": "0.0221 0.7508 0.7429; 0.9912 0.4898 0.0011; 0.0149 0.2612 0.2546; 0.7681 0.9925 0.7426; 0.7633 0.9991 0.2585; 0.7417 0.7690 0.0236; 0.7636 0.4938 0.2455; 0.7319 0.2533 0.9986; 0.4863 0.9911 0.9989; 0.4819 0.9944 0.4977; 0.5138 0.2567 0.2508; 0.2596 0.9922 0.7514; 0.2650 0.4864 0.7468; 0.2687 0.4932 0.2532; 0.2324 0.2530 0.5008", "O": "0.8452 0.8483 0.8727; 0.8978 0.8631 0.6290; 0.8517 0.8706 0.3867; 0.8815 0.8457 0.1407; 0.9467 0.5943 0.8261; 0.8325 0.6076 0.5604; 0.9355 0.5922 0.3159; 0.8137 0.5889 0.0563; 0.8677 0.3440 0.8823; 0.8921 0.3600 0.6218; 0.8528 0.3649 0.3782; 0.8939 0.3691 0.1331; 0.9224 0.0962 0.8018; 0.8137 0.0907 0.5640; 0.9331 0.0959 0.3241; 0.8095 0.1006 0.0873; 0.6031 0.8541 0.8842; 0.6373 0.8818 0.6307; 0.6005 0.8824 0.3804; 0.6383 0.8968 0.1335; 0.5845 0.6417 0.5972; 0.6852 0.6602 0.3232; 0.5767 0.6495 0.0815; 0.5990 0.3742 0.8826; 0.6305 0.3742 0.6221; 0.6075 0.3919 0.3751; 0.6404 0.3865 0.1263; 0.6733 0.1419 0.8311; 0.5677 0.1474 0.5788; 0.6759 0.1567 0.3309; 0.5623 0.1534 0.0793; 0.3595 0.8574 0.8715; 0.3859 0.8593 0.6194; 0.3534 0.8605 0.3717; 0.3967 0.8588 0.1227; 0.4589 0.5947 0.8324; 0.3297 0.5985 0.5806; 0.4365 0.5968 0.3343; 0.3288 0.5958 0.0800; 0.3567 0.3632 0.8785; 0.3906 0.3579 0.6287; 0.3598 0.3623 0.3805; 0.3895 0.3583 0.1283; 0.4283 0.0892 0.8243; 0.3174 0.0946 0.5783; 0.4292 0.0939 0.3257; 0.3165 0.0914 0.0739; 0.1217 0.8718 0.8662; 0.1438 0.8887 0.6186; 0.1028 0.8848 0.3748; 0.1545 0.8768 0.1316; 0.1960 0.6455 0.8282; 0.0792 0.6493 0.5735; 0.1847 0.6532 0.3268; 0.0731 0.6568 0.0724; 0.1111 0.3837 0.8774; 0.1411 0.3861 0.6282; 0.1083 0.3894 0.3790; 0.1466 0.4028 0.1265; 0.1733 0.1471 0.8361; 0.0678 0.1543 0.5757; 0.1828 0.1519 0.3288; 0.0766 0.1803 0.0859"}}, "notes_on_the_results": {"doubts": ["The polar phase's softest strain has a modulus of 32 GPa in r²SCAN+rVV10, 26 GPa in PBEsol and 50 GPa in LDA, so the constants d that involve it are uncertain."]}, "run_times": ["one phase's search with PET-MAD, and its r²SCAN+rVV10 relaxations in our DFT code, 6 runs (95 atoms): 694 to 3,458 s each on 4 vCPUs (AMD EPYC).", "one phase's r²SCAN+rVV10 relaxations in our DFT code as a clamped film, with starts and steps from PET-MAD, 3 runs (95 atoms): 219 to 357 s each on 8 vCPUs (Intel Xeon).", "r²SCAN+rVV10 relaxations and responses to fields and strains, for 2 phases, in our DFT code (95 atoms): 2,927 s on 16 vCPUs (Intel Xeon).", "the phases relaxed again in r²SCAN, in our DFT code, with steps from PET-MAD (95 atoms): 303 s on 8 vCPUs (Intel Xeon).", "r²SCAN relaxations and responses to fields and strains, for 1 phase, in our DFT code (95 atoms): 392 s on 16 vCPUs (AMD EPYC).", "the phases relaxed again in PBEsol, in our DFT code, with steps from PET-MAD (95 atoms): 226 s on 8 vCPUs (Intel Xeon).", "PBEsol relaxations and responses to fields and strains, for 2 phases, in our DFT code (95 atoms): 2,084 s on 16 vCPUs (Intel Xeon).", "the phases relaxed again in LDA, in our DFT code, with steps from PET-MAD (95 atoms): 347 s on 8 vCPUs (Intel Xeon).", "LDA relaxations and responses to fields and strains, for 2 phases, in our DFT code (95 atoms): 980 s on 16 vCPUs (AMD EPYC).", "HSE06 single points in our DFT code, with a search for lower electronic states (95 atoms): 765 s on 16 vCPUs (AMD EPYC)."]}